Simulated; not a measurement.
{"step": "SiBr3* → SiBr2* + Br*", "face": "ScSi(010)", "about": "Part of a network of reactions for the thermal atomic layer deposition of ScSi on itself. The slab was cut from the crystal at rev-vdW-DF2's lattice (a = 3.975, b = 9.870, c = 3.658 Å), and is 7.6 Å thick, with its lowest 50% of atoms held and Sc and Si outermost. In rev-vdW-DF2 it had the lowest surface energy of 26 endings of 9 low-index faces that aren't polar, each in its smallest cell, at chemical potentials midway between those of the film's equilibria with its two neighbouring solids. In rev-vdW-DF2's tests of this slab with Cl, CO and an adatom, a finer k-mesh than the energies' moved an energy of adsorption by up to 0.01 eV (0.6%), a wider cell (where the site was the same) by 0.007 eV (0.3%), and more held layers by 0.02 eV (1.1%), where the percentages are of those energies' mean size. Its low work function can bring the program's warning of density in the vacuum, but 7.5 Å more vacuum moved the energies of HN(CH₃)₂, CH₃ and Br by at most 0.001 eV (0.1% of their binding).", "method": "Plane-wave PAW DFT in our DFT code. rev-vdW-DF2 made the structures and vibrations, from starts that learned potentials proposed, and r²SCAN+rVV10, optB88-vdW and RPBE are single points on those structures. optB88-vdW is close kin to rev-vdW-DF2, so their agreement shows little, and RPBE has no dispersion, so it binds large fragments too weakly. A star marks what is adsorbed. Each fragment is alone in its cell on a clean face, where a film that grows is crowded and rough. Energies are electronic, with no zero-point energy unless they say so. The slab is Sc32Si32, with its lowest 32 atoms held, in a cell of 1.16 nm² by 25 Å, with a dipole correction. Its k-mesh is 2×2 shifted for structures and 3×3 for energies, which are extrapolated from a Gaussian smearing of 0.2 eV. Each energy had a search for lower electronic states. rev-vdW-DF2's also tested for a magnet, and the other methods have spin only where it found one. Wavenumbers are with the slab held still, so by the reduced mass the stretch of a bond to one of its atoms is too low, by up to about half where that atom is much the lighter. Reactants and products are each at their lowest found, and apart, from runs that aren't among those timed here. Atoms count as bonded within 1.22 times the sum of their covalent radii plus 0.1 Å, and hollows of different stacking aren't told apart.", "search": "The learned potential PET-MAD began 18 scans and 40 guesses with the bonds half made, and refined the lowest, which it also tried at 24 other places. Another learned potential climbed from 32 copies of the lowest tops. DFT tried 3 of the lowest paths, and a lower one may exist. Moves between sites and conformers are taken to be faster than the step. One calculator jumped between all these structures, which is the likely cause of any warning on its trajectory's energy.", "known_errors": ["Against 15 barriers of small molecules on Ru, Rh, Ir and NiAl, derived from measurements (three are those of functionals that match molecular beams, one of them RPBE), the mean absolute error was 0.41 eV (46% of the mean size) in rev-vdW-DF2, 0.50 (55%) in r²SCAN+rVV10, 0.35 (39%) in optB88-vdW and 0.16 (18%) in RPBE. On average rev-vdW-DF2 put the 7 from the gas 0.56 eV (77%) too low, the 5 splittings on the surface 0.29 eV (31%) too low and the 3 recombinations 0.28 eV (22%) too high. In rev-vdW-DF2, 29 differences between them of over 0.2 eV (0.87 on average) were 58% off, and 86% had the right sign. So rev-vdW-DF2 missed our pass mark (0.2 eV and 25%, with differences under 50% off and 85% right in sign). RPBE met it. Trends between faces are barely tested. No measured case had a halogen, a precursor or a large ligand, or was on Mo or a silicide.", "A random 162 steps were searched again on PET-MAD alone, about three times as hard and from another seed. In rev-vdW-DF2 its top was over 0.1 eV lower (about 14% of a typical barrier) in 24, and that much higher in 11. Only 10 of the lower ones were converged saddles that lead to the products, and those were at most 0.5 eV lower.", "As a test of the program alone, VASP made r²SCAN+rVV10 single points on the same structures for 1099 steps of smaller fragments without spin. Its barriers differed from our DFT code's by a mean 0.004 eV (0.6% of their mean size), and by at most 0.03."], "outcome": "The top is a saddle that was converged on DFT's forces, with a negative curvature along its mode. DFT relaxations from its two sides gave the structures before and after it. Those could stop at 0.05 eV/Å, so either may be a shelf and no true minimum.", "top_above_the_reactants_eV": {"rev-vdW-DF2": 0.04, "r²SCAN+rVV10": 0.04, "optB88-vdW": 0.04, "RPBE": 0.03, "range": "0.01 eV, of values near zero (0.00 eV without RPBE)"}, "reaction_energy_eV": {"rev-vdW-DF2": -1.36, "r²SCAN+rVV10": -1.43, "optB88-vdW": -1.38, "RPBE": -1.31, "range": "0.12 eV, 9% of their mean size (0.07 eV without RPBE)", "signs": "agree"}, "rates": {"about": "By transition-state theory, at kT/h over the highest in free energy of the top and the two sides, with no tunnelling, diffusion or count of equivalent paths. Where two fragments meet, a constant is per site, and is to be multiplied by both coverages. The adsorbate's atoms vibrate harmonically on a rigid slab, with imaginary modes and those under 50 cm⁻¹ raised to that, which understates the entropy of what is loosely bound.", "°C": [200, 300, 400], "forward": {"rev-vdW-DF2_zero_point_change_to_the_top_eV": -0.01, "rev-vdW-DF2_prefactor_over_the_top_at_300_°C_per_s": "2.2e+12", "log10_rate_constant_per_s": {"rev-vdW-DF2": [12.0, 12.1, 12.1], "r²SCAN+rVV10": [12.0, 12.0, 12.1], "optB88-vdW": [12.0, 12.1, 12.1], "RPBE": [12.1, 12.1, 12.2], "range": [0.1, 0.1, 0.1], "range_without_RPBE": [0.0, 0.1, 0.0]}}, "backward": {"rev-vdW-DF2_zero_point_change_to_the_top_eV": 0.0, "rev-vdW-DF2_prefactor_over_the_top_at_300_°C_per_s": "1.7e+12", "log10_rate_constant_per_s": {"rev-vdW-DF2": [-2.6, 0.0, 1.8], "r²SCAN+rVV10": [-3.4, -0.7, 1.2], "optB88-vdW": [-2.9, -0.2, 1.6], "RPBE": [-2.0, 0.5, 2.2], "range": [1.4, 1.2, 1.0], "range_without_RPBE": [0.8, 0.7, 0.6]}}}, "in_rev-vdW-DF2": {"apart": {"SiBr3*": "Br to 2 Sc; Si to 1 Sc; Br to 1 Sc", "Br*": "Br to 2 Sc", "SiBr2*": "Br to 2 Sc (×2); Si to 4 Sc and 1 Si"}, "along_the_path": {"before": {"eV_against_the_top_on_the_structures_mesh": -0.02, "parting_Si2–Br4_Å": 2.5, "bonded": "Br to 2 Sc; Si to 1 Sc; Br to 1 Sc"}, "top": {"eV_against_the_top_on_the_structures_mesh": 0.0, "parting_Si2–Br4_Å": 2.82, "bonded": "Br to 2 Sc; Si to 1 Sc and 1 Si; Br to 1 Sc"}, "after": {"eV_against_the_top_on_the_structures_mesh": -2.31, "parting_Si2–Br4_Å": 4.23, "bonded": "Br to 2 Sc (×3); Si to 2 Sc and 1 Si"}}, "at_the_top": {"bonds_to_the_slab_Å": {"Br1–Sc(s)": [2.87, 2.88], "Si2–Sc(s)": [2.65], "Si2–Si(s)": [2.86], "Br4–Sc(s)": [2.62]}, "own_bonds_Å": {"Br1–Si2": 2.55, "Si2–Br3": 2.32, "Si2–Br4": 2.82}, "bader_charge_e": -1.27, "bader_charges_e": {"Br1": -0.64, "Si2": 0.62, "Br3": -0.63, "Br4": -0.62}, "work_function_eV": {"clean": 2.93, "with_it": 4.24}, "d_band_centre_of_the_bonded_atoms_when_clean_eV": 1.38, "largest_move_of_a_slab_atom_Å": 0.18, "wavenumbers_cm-1": "53i 21 38 39 57 77 94 114 120 157 219 340", "structure_Å": "Br1 0.00 0.00 2.37; Si2 2.30 -1.07 2.11; Br3 2.91 -0.57 4.28; Br4 1.20 -3.57 2.76; Sc(s) -1.34 -1.12 0.09; Sc(s) 1.05 1.45 0.12; Si(s) 1.31 -1.19 -0.57; Sc(s) 3.96 -1.15 0.04; Sc(s) 1.53 -3.81 0.18"}}, "notes": ["Past the top further bonds part, to give SiBr* + 2 Br*, so the path doesn't end at the equation's products, and any backward rate follows only from detailed balance."], "run_times": ["a search for a fragment's poses with the learned potential PET-MAD (68 atoms): 389 s on 16 vCPUs (Intel Xeon).", "a search for a step's saddles with the learned potential PET-MAD (68 atoms): 816 s on 16 vCPUs (AMD EPYC).", "rev-vdW-DF2 search for a saddle and its ends in our DFT code, with the learned potential PET-MAD choosing the steps (68 atoms): 1,138 s on 16 vCPUs (Intel Xeon).", "rev-vdW-DF2 relaxation of a slab in our DFT code (64 atoms): 66 s on 16 vCPUs (Intel Xeon).", "rev-vdW-DF2 single point on a slab in our DFT code, with a search for lower electronic states, 3 runs (64 to 68 atoms): 26 to 382 s each on 16 vCPUs (AMD EPYC, Intel Xeon).", "r²SCAN+rVV10 single point on a slab in our DFT code, with a search for lower electronic states, 2 runs (64 to 68 atoms): 99 to 114 s each on 16 vCPUs (AMD EPYC).", "optB88-vdW single point on a slab in our DFT code, with a search for lower electronic states, 2 runs (64 to 68 atoms): 34 to 59 s each on 16 vCPUs (AMD EPYC).", "RPBE single point on a slab in our DFT code, with a search for lower electronic states, 2 runs (64 to 68 atoms): 30 to 48 s each on 16 vCPUs (AMD EPYC, Intel Xeon).", "searches for saddles and their ends with a learned potential, and not DFT (68 atoms): 23 s on one shared H100.", "rev-vdW-DF2 force constants of an adsorbate by finite differences in our DFT code (68 atoms): 228 s on 16 vCPUs (AMD EPYC)."]}